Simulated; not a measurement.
{"formula": "TiRu6Ga5", "space_group": "Cmmm", "property": "optical response and colour of a metal", "method": {"name": "r²SCAN", "program": "dft", "known_error": "In our tests on 21 metals, its reflectance near 633 nm missed the measured one by 4 percentage points in the median, but by 19 to 28 in copper, TiN and AuAl₂, and in an earlier test by 38 in VN."}, "notes": ["The spectrum is that of independent particles, without local fields or spin–orbit coupling. The free electrons' damping isn't calculated, but taken as 0.1 eV. The transitions between bands are smeared by 0.1 eV, and their lifetimes, which would smooth peaks and dips, are left out.", "A reflectance is a flat surface's at normal incidence, and the colour is that of its mirror reflection in daylight. They and ε are means over polarisations. The film is free-standing and has that mean ε, and the sunlight is AM1.5G. The sphere is far smaller than the wavelength, and a value for a range is a mean over photon energy. The dip is the lowest clear local minimum from 390 to 750 nm, and its place is only rough.", "The lowest plasmon is taken as the first energy at which ε₁ rises through zero with an ε₂ under 2, or under 5 if that zero is sharp. The strongest peak of energy loss can lie far higher. Over 8 eV ε₁ often grazes zero, so the plasmon can be many eV wide, and another zero could have counted. Its energy hasn't been tested against measurement."], "values": {"unscreened_plasma_energy_of_free_electrons_eV": 4.73, "least_unscreened_plasma_energy_over_polarisations_eV": 4.28, "polarisation_of_plasmon_and_onset": "along a", "lowest_plasmon_eV": 19.51, "interband_onset_eV": null, "reflectance_percent": {"450 nm": 48, "550 nm": 43, "633 nm": 36, "650 nm": 36}, "permittivity_at_633_nm": {"ε1": 7.2, "ε2": 10}, "dip_in_reflectance": {"wavelength_nm": 670, "reflectance_percent": 35}, "interband_ε2": {"0.5 eV": 66, "0.75 eV": 32, "1 eV": 17, "1.25 eV": 11, "1.5 eV": 8.4, "2 eV": 10, "3 eV": 19, "5 eV": 8.0}, "colour_CIELAB": {"L*": 71, "a*": -3, "b*": -7, "C*": 8}, "sunlight_absorbed_by_an_opaque_piece_percent": 44, "daylight_through_a_10_nm_film_percent": 31, "width_of_hyperbolic_range_eV": 0.0, "absorption_of_a_small_sphere_in_water_um2_per_um3": {"400 to 700 nm": 11, "700 to 1350 nm": 9.8}, "mean_interband_ε2_from_800_to_2500_nm": 22}, "structure": {"cell": {"a": 4.262, "b": 12.734, "c": 6.018}, "sites": [["Ti", "2a", 0, 0, 0], ["Ru", "4l", 0, 0.5, 0.2573], ["Ru", "8n", 0, 0.1697, 0.2503], ["Ga", "2d", 0, 0, 0.5], ["Ga", "4i", 0, 0.3383, 0], ["Ga", "4j", 0, 0.3345, 0.5]], "relaxed_in": "r²SCAN", "starting_structure": "a calculated one from the Alexandria database"}, "ground_state": {"method": "r²SCAN", "program": "dft", "energy_above_hull_meV_per_atom": 0, "magnetic_order": "none"}, "notes_on_the_results": {"notes": ["The free electrons' plasma energy is 4.73 eV (5.0 along a, 4.3 along b and 4.9 along c). The plasmon is given for light polarised along a, where the crystal conducts best. That polarisation's ε₁ first rises through zero at 1.64 eV, but with an ε₂ of 8.3 that is too damped to count as a plasmon. The lowest zero that is sharp, or has little loss, is the plasmon at 19.51 eV.", "Up to 8 eV, the mean ε₂ of the transitions between bands has a local peak of 20 at 2.9 eV. For light polarised along a, the ε₂ of the transitions between bands is already over 1 at 0.3 eV, the lowest energy that is looked at, so no onset is given. A clear window, in which it stays under 1 just above the plasmon, is looked for only where the plasmon lies under 5 eV.", "At 633 nm, depending on the polarisation, it reflects 35% along a, 40% along b and 33% along c, a contrast of 8 points by the unrounded values.", "Between 0.5 and 5 eV, a small sphere of it in water absorbs with its most prominent peak at 1.56 eV, where its cross-section for each volume is 18 μm² per μm³ and ε is −2.2 + 8.2i for the polarisation that absorbs most. By 5 eV that cross-section has risen further, to 63. The sphere's plasmon needs ε₁ near −3.5 and a small ε₂.", "From 5.53 eV to 5.76 eV, ε₁ is negative for one polarisation and positive for another, and that is the widest of several such stretches. But to count as hyperbolic it has to be larger in size than ε₂ in both, and no such range is 0.05 eV wide. Within that stretch it comes nearest at 5.64 eV, where ε is −0.56 + 6.4i along a, 0.58 + 6.7i along b and −0.01 + 6.7i along c."]}, "run_times": {"this_property": ["r²SCAN single point with independent-particle optics (12 atoms, 420 k-points, 176 bands, k·p interpolation between the k-points): 2.9 min on 4 vCPUs (AMD EPYC)."]}}